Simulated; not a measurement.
{"formula": "Fe4B6O12S", "space_group": "Cm", "property": "Bader charges", "method": {"name": "r²SCAN+U (U = 2.5 eV on Fe), with Bader's analysis of the density", "program": "our DFT code", "known_error": "In our tests on over 100 crystals, our DFT code's and VASP's mean charges of an element differed by 0.01 e in the median, and by about 0.3 e at most, in perchlorates, where our DFT code's match a calculation with all the electrons."}, "notes": ["A Bader charge is not an oxidation state: in a salt it's usually smaller, and in an alloy it also counts how the atoms share the space.", "Our own script averages the atoms' charges, and gives any maximum of the density on a bond between two like atoms of a non-metal or metalloid to those atoms.", "The remaining notes are on the crystal's structure and ground state.", "In our tests on oxides, the gap in r²SCAN with a U missed measured ones by 0.5 eV on average, and was about as often too wide as too narrow.", "r²SCAN+U can choose the wrong magnetic order, or give one to a crystal that really has none.", "With a U, an order of the d orbitals can distort a crystal far more than it really does."], "caution": "The crystal's structure or ground state is in some doubt; see the notes after the results.", "values": {"mean_charges_e": {"Fe": 1.41, "B": 2.45, "O": -1.59, "S": -1.18}, "mean_basin_volumes_Å3": {"Fe": 11.2, "B": 1.2, "O": 12.4, "S": 28.1}}, "structure": {"cell": {"a": 7.711, "b": 10.853, "c": 6.677, "beta": 124.85}, "sites": [["Fe", "2a", 0, 0, 0], ["Fe", "2a", 0.3439, 0, 0.6909], ["Fe", "4b", 0.0194, 0.3253, 0.3426], ["B", "4b", 0.2242, 0.3742, 0.0982], ["B", "4b", 0.3497, 0.2492, 0.8458], ["B", "4b", 0.4743, 0.3739, 0.5949], ["O", "2a", 0.0579, 0, 0.6282], ["O", "2a", 0.7781, 0, 0.0664], ["O", "4b", 0.1413, 0.2106, 0.6323], ["O", "4b", 0.2823, 0.3507, 0.3482], ["O", "4b", 0.3475, 0.2871, 0.0564], ["O", "4b", 0.4188, 0.3559, 0.7705], ["O", "4b", 0.494, 0.1417, 0.9264], ["S", "2a", 0.3467, 0, 0.3446]], "relaxed_in": "r²SCAN+U (U = 2.5 eV on Fe)", "starting_structure": "a guess, made by putting other elements into another crystal's structure, and relaxing or resizing it with learned potentials"}, "ground_state": {"method": "r²SCAN+U", "program": "our DFT code", "energy_above_hull_meV_per_atom": 0, "magnetic_order": "ferrimagnetic"}, "notes_on_the_results": {"notes": ["The remaining notes are on the crystal's structure and ground state.", "The crystal's structure is within 0.1 Å of space group I-43m.", "The crystal's relaxation began in space group I-43m with 23 atoms in the primitive cell, and didn't keep that symmetry.", "The lowest calculated mixture of competing phases rests on the fitted energy of Fe, with which that metal's compounds are usually off by 0.1 eV for each of its atoms, and seldom by over 0.3. Alloys and other metal-rich compounds of Fe are left out in r²SCAN+U, and one of them might lower the mixture.", "Its opposed Fe moments are equal, as in an antiferromagnet, and it counts as ferrimagnetic only because no symmetry relates their sites."]}, "run_times": {"this_property": ["Our DFT code, r²SCAN+U single point with Bader charges (23 atoms, 180 k-points, spin-polarised): 88 s on 16 vCPUs (AMD EPYC)."]}}